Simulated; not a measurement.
{"formula": "Zn3Al2SeS5", "space_group": "R3", "property": "dielectric response", "method": {"name": "r²SCAN perturbation theory, at 0 K", "program": "dft", "known_error": "In our tests against measurements, in r²SCAN, electronic permittivities of main-group and closed-shell compounds were typically 4% too high (65 crystals), and static ones under 20 were 4% off (85, mostly measured at room temperature)."}, "notes": ["The indices and the reflectance, at normal incidence, hold well below the gap and above the vibrations, and the polarisability is by Clausius and Mossotti's relation. A single permittivity is a mean over directions, and the single index and the reflectance follow from the mean electronic permittivity. The principal indices are listed lowest first, and the birefringence is their spread.", "Tensors have x along a and y in the plane of a and b, and a Born tensor is that of the atom at its site's listed position, with a row for each direction of the field. An element's sites are numbered in the structure's order.", "The listed frequencies are harmonic, at Γ and transverse, with each degenerate set given once. Stability away from Γ wasn't calculated.", "The static permittivity is for a cell that keeps its shape, so it leaves out any part from a piezoelectric strain.", "The remaining notes are on the crystal's structure and ground state.", "The gap in r²SCAN is typically 20 to 30% too narrow, by our tests."], "structure": {"cell": {"a": 6.637, "c": 18.379}, "sites": [["Zn", "9b", 0.0062, 0.3238, 0], ["Al", "3a", 0, 0, 0.165], ["Al", "3a", 0, 0, 0.5028], ["Se", "3a", 0, 0, 0.9435], ["S", "3a", 0, 0, 0.2894], ["S", "3a", 0, 0, 0.6277], ["S", "9b", 0.0244, 0.336, 0.1271]], "relaxed_in": "r²SCAN", "starting_structure": "a calculated one, made by putting other elements into a structure from the Materials Project or the Crystallography Open Database and relaxing it with the learned potential PET-OMat"}, "values": {"static_permittivity": 8.11, "electronic_permittivity": 5.07, "ionic_permittivity": 3.04, "refractive_index": 2.25, "principal_refractive_indices": [2.248, 2.248, 2.259], "birefringence": 0.011, "reflectance_below_the_gap": 0.148, "electronic_polarisability_Å3_per_formula_unit": 32.1, "static_permittivity_tensor": [[8.04, 0, 0], [0, 8.04, 0], [0, 0, 8.26]], "electronic_permittivity_tensor": [[5.05, 0, 0], [0, 5.05, 0], [0, 0, 5.1]], "born_charges_e": [{"site": "Zn", "mean": 1.95, "tensor": [[1.95, -0.05, 0.19], [-0.05, 1.97, 0.05], [0.23, -0.15, 1.94]]}, {"site": "Al1", "mean": 2.62, "tensor": [[2.52, 0.37, 0], [-0.37, 2.52, 0], [0, 0, 2.82]]}, {"site": "Al2", "mean": 2.63, "tensor": [[2.59, -0.4, 0], [0.4, 2.59, 0], [0, 0, 2.72]]}, {"site": "Se", "mean": -1.54, "tensor": [[-1.8, -0.03, 0], [0.03, -1.8, 0], [0, 0, -1.01]]}, {"site": "S1", "mean": -2.07, "tensor": [[-1.97, 0, 0], [0, -1.97, 0], [0, 0, -2.27]]}, {"site": "S2", "mean": -2.08, "tensor": [[-2.07, 0.02, 0], [-0.02, -2.07, 0], [0, 0, -2.11]]}, {"site": "S3", "mean": -1.81, "tensor": [[-1.06, 0.02, -0.25], [-0.02, -2.38, -0.12], [-0.37, -0.04, -1.99]]}], "infrared_active_frequencies_cm-1": [79, 91, 95, 108, 120, 165, 191, 213, 226, 236, 239, 262, 282, 310, 341, 366, 415, 423, 424, 438], "permittivity_that_each_adds": [0.02, 0.17, 0.31, 0.03, 0.01, 0.02, 0.06, 0.01, 0.2, 0.44, 0.15, 0.39, 0.13, 0.0, 0.1, 0.01, 0.06, 0.31, 0.17, 0.43], "other_optical_frequencies_cm-1": [], "highest_polar_longitudinal_frequency_cm-1": 477}, "ground_state": {"method": "r²SCAN", "program": "dft", "energy_above_hull_meV_per_atom": 28, "magnetic_order": "none"}, "notes_on_the_results": {"notes": ["Of the 3.04 that the ions add to the mean permittivity, 0.44 comes from the vibration at 236 cm⁻¹ (kinetic energy 49% Se, 39% Zn and 11% S), 0.43 from that at 438 cm⁻¹ (50% Al and 50% S) and 0.39 from that at 262 cm⁻¹ (80% S and 14% Zn). The lowest vibration that adds 0.1 or more is at 91 cm⁻¹ (45% Se, 31% Zn and 16% S), and adds 0.17. The polar vibrations' mean frequency, weighted by what each adds and taken over inverse squares, is 184 cm⁻¹.", "The lowest optical vibration's kinetic energy is 43% Zn, 28% S, 16% Se and 13% Al, and the highest one's 50% Al and 50% S."]}, "run_times": {"this_property": ["r²SCAN DFPT Γ-point phonons, permittivity and Born charges with their ground state (11 atoms, 4×4×4 k-mesh, further k-points of its own for the field's response): 40 s on 16 vCPUs (AMD EPYC)."]}}